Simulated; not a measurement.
{"formula": "Ca2Pt5Si3", "space_group": "Ibam", "property": "optical response and colour of a metal", "method": {"name": "r²SCAN", "program": "dft", "known_error": "In our tests on 21 metals, its reflectance near 633 nm missed the measured one by 4 percentage points in the median, but by 19 to 28 in copper, TiN and AuAl₂, and in an earlier test by 38 in VN."}, "notes": ["The spectrum is that of independent particles, without local fields or spin–orbit coupling. The free electrons' damping isn't calculated, but taken as 0.1 eV. The transitions between bands are smeared by 0.1 eV, and their lifetimes, which would smooth peaks and dips, are left out.", "A reflectance is a flat surface's at normal incidence, and the colour is that of its mirror reflection in daylight. They and ε are means over polarisations. The film is free-standing and has that mean ε, and the sunlight is AM1.5G. The sphere is far smaller than the wavelength, and a value for a range is a mean over photon energy.", "The lowest plasmon is taken as the first energy at which ε₁ rises through zero with an ε₂ under 2, or under 5 if that zero is sharp. The strongest peak of energy loss can lie far higher. Over 8 eV ε₁ often grazes zero, so the plasmon can be many eV wide, and another zero could have counted. Its energy hasn't been tested against measurement."], "values": {"unscreened_plasma_energy_of_free_electrons_eV": 2.8, "least_unscreened_plasma_energy_over_polarisations_eV": 2.62, "polarisation_of_plasmon_and_onset": "along a", "lowest_plasmon_eV": 15.65, "interband_onset_eV": null, "reflectance_percent": {"450 nm": 45, "550 nm": 52, "633 nm": 58, "650 nm": 58}, "permittivity_at_633_nm": {"ε1": -4.6, "ε2": 17}, "interband_ε2": {"0.5 eV": 94, "0.75 eV": 57, "1 eV": 34, "1.25 eV": 30, "1.5 eV": 21, "2 eV": 16, "3 eV": 9.9, "5 eV": 6.2}, "plasmonic_quality_−ε1/ε2_at_633_nm": 0.28, "colour_CIELAB": {"L*": 78, "a*": 1, "b*": 8, "C*": 8}, "sunlight_absorbed_by_an_opaque_piece_percent": 41, "daylight_through_a_10_nm_film_percent": 32, "width_of_hyperbolic_range_eV": 0.0, "absorption_of_a_small_sphere_in_water_um2_per_um3": {"400 to 700 nm": 22, "700 to 1350 nm": 5.7}, "mean_interband_ε2_from_800_to_2500_nm": 43}, "structure": {"cell": {"a": 9.532, "b": 13.044, "c": 5.73}, "sites": [["Ca", "8j", 0.2343, 0.3682, 0], ["Pt", "4a", 0, 0, 0.25], ["Pt", "8g", 0, 0.2173, 0.25], ["Pt", "8j", 0.1143, 0.6202, 0], ["Si", "4b", 0.5, 0, 0.25], ["Si", "8j", 0.1414, 0.1129, 0]], "relaxed_in": "r²SCAN", "starting_structure": "a guess, made by putting other elements into another crystal's structure, and relaxing or resizing it with learned potentials"}, "ground_state": {"method": "r²SCAN", "program": "dft", "energy_above_hull_meV_per_atom": 17, "magnetic_order": "none"}, "notes_on_the_results": {"notes": ["The free electrons' plasma energy is 2.80 eV (3.1 along a, 2.6 along b and 2.6 along c). The plasmon is given for light polarised along a, where the crystal conducts best. That polarisation's ε₁ first rises through zero at 3.52 eV, but with an ε₂ of 6.1 that is too damped to count as a plasmon. The lowest zero that is sharp, or has little loss, is the plasmon at 15.65 eV.", "For light polarised along a, the ε₂ of the transitions between bands is already over 1 at 0.3 eV, the lowest energy that is looked at, so no onset is given. A clear window, in which it stays under 1 just above the plasmon, is looked for only where the plasmon lies under 5 eV.", "At 633 nm, depending on the polarisation, it reflects 62% along a, 56% along b and 55% along c, a contrast of 7 points.", "The absorption of a small sphere of it in water has no strong, clear peak between 0.5 and 5 eV, but rises to 61 μm² per μm³ by 5 eV. The sphere's plasmon needs ε₁ near −3.5 and a small ε₂.", "From 2.58 eV to 6.86 eV, ε₁ is negative for one polarisation and positive for another, and that is the widest of several such stretches. But to count as hyperbolic it has to be larger in size than ε₂ in both, and no such range is 0.05 eV wide. Within that stretch it comes nearest at 2.88 eV, where ε is −2.4 + 8.3i along a, 1.5 + 10i along b and −1.8 + 12i along c."]}, "run_times": {"this_property": ["r²SCAN single point with independent-particle optics (20 atoms, 192 k-points, 96-point k-mesh for the optics, 299 bands, k·p interpolation between the k-points): 90 s on 16 vCPUs (AMD EPYC)."]}}